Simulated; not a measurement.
{"formula": "CsAuH4", "space_group": "C2/c", "property": "relaxed structure and formation energy", "method": {"name": "r²SCAN", "program": "our DFT code", "known_error": "On compounds other than oxides and halides in our tests, it missed measured formation enthalpies by 0.06 eV per atom and volumes by 1.6% on average. Its competing phases and elements may have used any of our builds. Put on one zero, their energies agreed within 0.13 meV per atom in nine of ten, but about one magnetic run in fifty ended in another state."}, "notes": ["A learned potential took the relaxation's first steps, and DFT finished it. No distortion of lower symmetry was looked for, except any that an order of spins or orbitals brings, so the crystal may be unstable against one.", "The values with spin–orbit coupling rest on a further run, with no atom moved. All the others leave it out. In our tests on six compounds, our DFT code and VASP differed by 0.01 eV per atom on average in the coupling's effect on the formation energy.", "The hull is built from a list of measured and predicted phases of these elements, in the same method. Most of those were relaxed by a learned potential and then loosely by DFT, which in a few left the potential's cell as it was.", "In our tests the cohesive energies of 22 transition metals missed by 0.4 eV per atom on average, and a compound carries its elements' errors in proportion.", "The formation energy leaves out zero-point energy, which matters with so much hydrogen.", "A label such as H1 counts that element's sites, in the structure's order.", "The formation energy is relative to bcc Cs, fcc Au and H₂ molecules.", "Our list of phases has no other structure of this formula, so none was compared.", "The gap in r²SCAN is typically 20 to 30% too narrow, by our tests."], "structure": {"cell": {"a": 10.352, "b": 5.63, "c": 8.846, "beta": 108.93}, "sites": [["Cs", "4e", 0, 0.213, 0.25], ["Au", "4c", 0.25, 0.25, 0], ["H", "8f", 0.0861, 0.2979, 0.9338], ["H", "8f", 0.2231, 0.0107, 0.0893]], "relaxed_in": "r²SCAN", "before_relaxation": {"source": "a calculated one, made by putting other elements into a structure from the Materials Project or the Crystallography Open Database and relaxing it with the learned potential PET-OMat", "space_group": "C2/c", "cell": {"a": 10.506, "b": 5.761, "c": 8.956, "beta": 108.39}, "sites": [["Cs", "4e", 0, 0.2226, 0.25], ["Au", "4c", 0.25, 0.25, 0], ["H", "8f", 0.0874, 0.2885, 0.9282], ["H", "8f", 0.2228, 0.0154, 0.0893]]}}, "values": {"formation_energy_eV_per_atom": -0.184, "energy_above_hull_meV_per_atom": 36, "cohesive_energy_eV_per_atom": 2.43, "band_gap_eV": 4.14, "gap_is_direct": false, "least_direct_gap_eV": 4.42, "density_g_per_cm3": 4.55, "volume_Å3_per_atom": 20.32, "magnetic_order": "none", "formation_energy_with_spin_orbit_eV_per_atom": -0.2, "band_gap_with_spin_orbit_eV": 4.08, "least_direct_gap_with_spin_orbit_eV": 4.31, "dimensions_of_bonding": 3, "is_polar": false, "nearest_neighbours_Å": {"Au–H": 1.63, "Cs–H": 3.17}, "neighbours": {"Cs": "12 H at 3.17 to 3.38 Å", "Au": "4 H at 1.63 Å [AuH₄ square]", "H1": "1 Au at 1.63 Å and 3 Cs (1 at 3.17, 1 at 3.24 and 1 at 3.28 Å)", "H2": "1 Au at 1.63 Å and 3 Cs (1 at 3.22, 1 at 3.28 and 1 at 3.38 Å)"}, "shortest_distances_of_other_pairs_Å": {"Cs–Au": 3.83}, "lowest_mixture_of_other_formulas": [{"formula": "CsAuH2", "space_group": "I4/mcm", "share_of_atoms": 0.667, "formation_energy_eV_per_atom": -0.33, "structure_is_from": "our own calculations"}, {"formula": "H2", "share_of_atoms": 0.333}], "energy_above_that_mixture_meV_per_atom": 36}, "notes_on_the_results": {"notes": ["No moments survive from a start with parallel spins.", "The band gap is indirect, from Γ to a point near k = (0.45, 0.32, −0.12). The least direct gap lies at a point near k = (0.23, 0.28, −0.1). Here k is in the reciprocal axes of the conventional cell."]}, "run_times": {"relaxation_and_ground_state": ["The learned potential PET-MAD, first guess at the structure, which DFT may not use (12 atoms): 18 s on 4 vCPUs (Intel Xeon).", "Our DFT code, r²SCAN single point, 3 runs (12 atoms): from 6 s (30 k-points) to 15 s (192 k-points) on 4 vCPUs, summing to 33 s.", "Our DFT code, r²SCAN relaxation (12 atoms, 48 k-points, 5 steps): 5 s on 16 vCPUs (AMD EPYC).", "Our DFT code, r²SCAN single point with band energies (12 atoms, 48 k-points, bands at 91 k-points): 5 s on 16 vCPUs (AMD EPYC).", "Our DFT code, r²SCAN single point with band energies, 3 runs (12 atoms, 48 k-points): from 10 s (bands at 17 k-points) to 53 s (bands at 49 k-points) on 4 vCPUs (Intel Xeon), summing to 75 s.", "Our DFT code, r²SCAN+SOC single point with band energies (12 atoms, 30 k-points, bands at 13 k-points): 6 s on 16 vCPUs (AMD EPYC).", "Together these used 13 vCPU-minutes."]}}